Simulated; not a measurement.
{"material": "amorphous Mg₀.₉Hf₀.₁O₀.₆₇N₀.₂₉ on GaN", "family": "amorphous insulators on GaN and silicon carbide", "design": {"channel": "GaN", "host": "Mg", "guest": "Hf", "share": 0.1, "nitrogen": 0.3}, "what": "one periodic stack of amorphous Mg₀.₉Hf₀.₁O₀.₆₇N₀.₂₉ and GaN(0001), with two interfaces", "formula": "Ga120Hf7Mg63H18N142O53", "method": "Quenched from the melt with the learned potential PET-MAD, and partly relaxed in r²SCAN with the channel's inner planes held. The barriers use this stack's line-up, HSE06 edges for the channel, and dielectric-dependent PBE0 edges for the vibrating glass. The channel is two mirrored halves, whose backs are capped with hydrogen and face each other across a gap.", "check_against_measurements": {"summary": "Barriers for holes were compared with 18 photoemission values from three groups, mostly of simple oxides on GaN. A change of insulator within one group's values was 0.63 eV off, against 1.03 eV for predicting no change, but among the metal oxides alone it was hardly better than predicting no change. Barriers for electrons failed the same check (1.6 eV off, no better than no change), and oxynitrides, the interface's own dipole and the other properties are unchecked.", "properties": {"barrier for holes": {"bar": "missed, with an error in a change of 0.63 eV, where 0.5 was allowed and predicting no change gives 1.03", "least_change_taken_as_resolved": "0.65 eV"}}, "failed": {"barrier for electrons": "an error in a change of 1.63 eV, against a bar of 0.50 and 1.60 for predicting no change"}}, "known_limit": "Against 12 measured cases on GaN and SiC, ten of this method's conduction edges were within about 0.8 eV, as often high as low. MgO's was about 3 eV too low, and that of an oxide of Al and Ti 1.5 eV too high. So a change in the barrier for electrons between insulators was no better than predicting none.", "caveats": ["By our own rule, a cell is partly crystallised if its cations' strongest Bragg peak is over half a perfect crystal's. Glassy ones have 0.15 to 0.4 of it, and some lie between.", "The hybrid's gaps of these glasses can miss those of real films by about 2 eV either way. Silica's is 9.9 eV against a measured 8.9 (Afanas'ev and Stesmans, 2000), and MgO's barriers on GaN are 2.3 eV for holes and 0.1 for electrons, against a measured 1.2 and 2.8 (Supardan and colleagues, 2019)."], "why_null": "On GaN, this method put the conduction edge about 3 eV too low for MgO, and 1.5 eV too high for an oxide of Al and Ti, so it gives no barrier for electrons for insulators like those.", "against_photoemission": "This very pair wasn't compared. In the check's MgO on GaN, the insulator's conduction edge over the channel's valence edge is 2.91 eV below one group's measured value, and the barrier for holes is 1.12 eV above one group's measured value. Nitrogen moves the valence edge, and this design may miss by another amount.", "quench_ps": 13.8, "partly_crystallised": false, "strongest_bragg_peak_of_the_cations": 0.269, "barriers_ev": {"electrons": null, "holes": 0.627}, "r2scan_gap_at_one_k_point_ev": 1.687, "largest_force_left_ev_angstrom": 0.209, "structure_from_learned_potential": {"lattice_angstrom": [[9.567, 5.524, 0.0], [-9.567, 5.524, 0.0], [0.0, 0.0, 48.929]], "sites_fractional": [["Ga", 0.001, 0.5062, 0.5728], ["Ga", 0.1674, 0.8352, 0.5719], ["Ga", 0.9951, 0.9977, 0.5716], ["Ga", 0.1712, 0.3307, 0.5754], ["Ga", 0.3349, 0.6594, 0.5758], ["Ga", 0.3347, 0.1643, 0.5731], ["Ga", 0.497, 0.4929, 0.5738], ["Ga", 0.6596, 0.8317, 0.5717], ["Ga", 0.4963, 0.9963, 0.5741], ["Ga", 0.6658, 0.3266, 0.573], ["Ga", 0.8336, 0.6698, 0.5777], ["Ga", 0.8293, 0.1654, 0.571], ["N", 0.1688, 0.6672, 0.5607], ["N", 0.3327, 0.9996, 0.5594], ["N", 0.1661, 0.1631, 0.5603], ["N", 0.3335, 0.4942, 0.56], ["N", 0.494, 0.8297, 0.5596], ["N", 0.5011, 0.3303, 0.5604], ["N", 0.6653, 0.6638, 0.5617], ["N", 0.8293, 0.9983, 0.5594], ["N", 0.663, 0.1623, 0.5591], ["N", 0.8311, 0.5013, 0.5617], ["N", 0.9964, 0.8302, 0.5604], ["N", 0.0013, 0.3359, 0.5615], ["Ga", 0.1679, 0.6668, 0.5206], ["Ga", 0.3337, 0.0002, 0.52], ["Ga", 0.1671, 0.1669, 0.5205], ["Ga", 0.3334, 0.4996, 0.5207], ["Ga", 0.4984, 0.8327, 0.5203], ["Ga", 0.5, 0.3331, 0.5204], ["Ga", 0.6669, 0.6657, 0.5212], ["Ga", 0.8327, 0.9995, 0.5197], ["Ga", 0.6655, 0.1658, 0.5198], ["Ga", 0.8331, 0.5009, 0.5211], ["Ga", 0.999, 0.832, 0.5205], ["Ga", 0.0013, 0.3343, 0.5209], ["N", 0.0, 0.5, 0.5073], ["N", 0.1667, 0.8333, 0.5073], ["N", 0.0, 0.0, 0.5073], ["N", 0.1667, 0.3333, 0.5073], ["N", 0.3333, 0.6667, 0.5073], ["N", 0.3333, 0.1667, 0.5073], ["N", 0.5, 0.5, 0.5073], ["N", 0.6667, 0.8333, 0.5073], ["N", 0.5, 0.0, 0.5073], ["N", 0.6667, 0.3333, 0.5073], ["N", 0.8333, 0.6667, 0.5073], ["N", 0.8333, 0.1667, 0.5073], ["Ga", 0.0, 0.5, 0.4673], ["Ga", 0.1667, 0.8333, 0.4673], ["Ga", 0.0, 0.0, 0.4673], ["Ga", 0.1667, 0.3333, 0.4673], ["Ga", 0.3333, 0.6667, 0.4673], ["Ga", 0.3333, 0.1667, 0.4673], ["Ga", 0.5, 0.5, 0.4673], ["Ga", 0.6667, 0.8333, 0.4673], ["Ga", 0.5, 0.0, 0.4673], ["Ga", 0.6667, 0.3333, 0.4673], ["Ga", 0.8333, 0.6667, 0.4673], ["Ga", 0.8333, 0.1667, 0.4673], ["N", 0.1667, 0.6667, 0.4542], ["N", 0.3333, 1.0, 0.4542], ["N", 0.1667, 0.1667, 0.4542], ["N", 0.3333, 0.5, 0.4542], ["N", 0.5, 0.8333, 0.4542], ["N", 0.5, 0.3333, 0.4542], ["N", 0.6667, 0.6667, 0.4542], ["N", 0.8333, 1.0, 0.4542], ["N", 0.6667, 0.1667, 0.4542], ["N", 0.8333, 0.5, 0.4542], ["N", 0.0, 0.8333, 0.4542], ["N", 1.0, 0.3333, 0.4542], ["Ga", 0.1667, 0.6667, 0.4142], ["Ga", 0.3333, 1.0, 0.4142], ["Ga", 0.1667, 0.1667, 0.4142], ["Ga", 0.3333, 0.5, 0.4142], ["Ga", 0.5, 0.8333, 0.4142], ["Ga", 0.5, 0.3333, 0.4142], ["Ga", 0.6667, 0.6667, 0.4142], ["Ga", 0.8333, 1.0, 0.4142], ["Ga", 0.6667, 0.1667, 0.4142], ["Ga", 0.8333, 0.5, 0.4142], ["Ga", 0.0, 0.8333, 0.4142], ["Ga", 1.0, 0.3333, 0.4142], ["N", 0.0, 0.5, 0.4011], ["N", 0.1667, 0.8333, 0.4011], ["N", 0.0, 0.0, 0.4011], ["N", 0.1667, 0.3333, 0.4011], ["N", 0.3333, 0.6667, 0.4011], ["N", 0.3333, 0.1667, 0.4011], ["N", 0.5, 0.5, 0.4011], ["N", 0.6667, 0.8333, 0.4011], ["N", 0.5, 0.0, 0.4011], ["N", 0.6667, 0.3333, 0.4011], ["N", 0.8333, 0.6667, 0.4011], ["N", 0.8333, 0.1667, 0.4011], ["Ga", 0.0, 0.5, 0.3611], ["Ga", 0.1667, 0.8333, 0.3611], ["Ga", 0.0, 0.0, 0.3611], ["Ga", 0.1667, 0.3333, 0.3611], ["Ga", 0.3333, 0.6667, 0.3611], ["Ga", 0.3333, 0.1667, 0.3611], ["Ga", 0.5, 0.5, 0.3611], ["Ga", 0.6667, 0.8333, 0.3611], ["Ga", 0.5, 0.0, 0.3611], ["Ga", 0.6667, 0.3333, 0.3611], ["Ga", 0.8333, 0.6667, 0.3611], ["Ga", 0.8333, 0.1667, 0.3611], ["N", 0.1667, 0.6667, 0.348], ["N", 0.3333, 1.0, 0.348], ["N", 0.1667, 0.1667, 0.348], ["N", 0.3333, 0.5, 0.348], ["N", 0.5, 0.8333, 0.348], ["N", 0.5, 0.3333, 0.348], ["N", 0.6667, 0.6667, 0.348], ["N", 0.8333, 1.0, 0.348], ["N", 0.6667, 0.1667, 0.348], ["N", 0.8333, 0.5, 0.348], ["N", 0.0, 0.8333, 0.348], ["N", 1.0, 0.3333, 0.348], ["H", 0.3333, 1.0, 0.3272], ["H", 0.1667, 0.1667, 0.3272], ["H", 0.3333, 0.5, 0.3272], ["H", 0.5, 0.8333, 0.3272], ["H", 0.6667, 0.6667, 0.3272], ["H", 0.6667, 0.1667, 0.3272], ["H", 0.8333, 0.5, 0.3272], ["H", 0.0, 0.8333, 0.3272], ["H", 1.0, 0.3333, 0.3272], ["Ga", 0.0072, 0.4999, 0.9965], ["Ga", 0.1732, 0.8356, 0.0059], ["Ga", 0.0065, 0.0058, 0.9993], ["Ga", 0.1819, 0.3407, 0.9976], ["Ga", 0.3398, 0.6879, 0.9951], ["Ga", 0.3297, 0.1577, 0.997], ["Ga", 0.5002, 0.4978, 0.0047], ["Ga", 0.676, 0.8373, 0.0007], ["Ga", 0.5054, 0.001, 0.0049], ["Ga", 0.6591, 0.3416, 0.9958], ["Ga", 0.8407, 0.6666, 0.0001], ["Ga", 0.8443, 0.1729, 0.9992], ["N", 0.1694, 0.6669, 0.013], ["N", 0.3396, 0.0001, 0.015], ["N", 0.1714, 0.1677, 0.013], ["N", 0.3421, 0.5179, 0.0119], ["N", 0.508, 0.8369, 0.0138], ["N", 0.4919, 0.3268, 0.0135], ["N", 0.6721, 0.6648, 0.0132], ["N", 0.8411, 0.0052, 0.0138], ["N", 0.6714, 0.1743, 0.0103], ["N", 0.8362, 0.4978, 0.012], ["N", 0.0052, 0.8372, 0.0128], ["N", 0.0101, 0.3377, 0.0125], ["Ga", 0.1666, 0.6641, 0.0531], ["Ga", 0.3343, 0.0017, 0.0547], ["Ga", 0.1675, 0.1674, 0.0523], ["Ga", 0.3328, 0.5021, 0.0525], ["Ga", 0.4999, 0.8316, 0.0535], ["Ga", 0.499, 0.331, 0.0532], ["Ga", 0.6678, 0.6668, 0.0535], ["Ga", 0.835, 0.0016, 0.0531], ["Ga", 0.6694, 0.1698, 0.0524], ["Ga", 0.8341, 0.4989, 0.0518], ["Ga", 0.9994, 0.8343, 0.0536], ["Ga", 0.0021, 0.3344, 0.0521], ["N", 0.0, 0.5, 0.0662], ["N", 0.1667, 0.8333, 0.0662], ["N", 0.0, 0.0, 0.0662], ["N", 0.1667, 0.3333, 0.0662], ["N", 0.3333, 0.6667, 0.0662], ["N", 0.3333, 0.1667, 0.0662], ["N", 0.5, 0.5, 0.0662], ["N", 0.6667, 0.8333, 0.0662], ["N", 0.5, 0.0, 0.0662], ["N", 0.6667, 0.3333, 0.0662], ["N", 0.8333, 0.6667, 0.0662], ["N", 0.8333, 0.1667, 0.0662], ["Ga", 0.0, 0.5, 0.1062], ["Ga", 0.1667, 0.8333, 0.1062], ["Ga", 0.0, 0.0, 0.1062], ["Ga", 0.1667, 0.3333, 0.1062], ["Ga", 0.3333, 0.6667, 0.1062], ["Ga", 0.3333, 0.1667, 0.1062], ["Ga", 0.5, 0.5, 0.1062], ["Ga", 0.6667, 0.8333, 0.1062], ["Ga", 0.5, 0.0, 0.1062], ["Ga", 0.6667, 0.3333, 0.1062], ["Ga", 0.8333, 0.6667, 0.1062], ["Ga", 0.8333, 0.1667, 0.1062], ["N", 0.1667, 0.6667, 0.1192], ["N", 0.3333, 1.0, 0.1192], ["N", 0.1667, 0.1667, 0.1192], ["N", 0.3333, 0.5, 0.1192], ["N", 0.5, 0.8333, 0.1192], ["N", 0.5, 0.3333, 0.1192], ["N", 0.6667, 0.6667, 0.1192], ["N", 0.8333, 1.0, 0.1192], ["N", 0.6667, 0.1667, 0.1192], ["N", 0.8333, 0.5, 0.1192], ["N", 0.0, 0.8333, 0.1192], ["N", 1.0, 0.3333, 0.1192], ["Ga", 0.1667, 0.6667, 0.1592], ["Ga", 0.3333, 1.0, 0.1592], ["Ga", 0.1667, 0.1667, 0.1592], ["Ga", 0.3333, 0.5, 0.1592], ["Ga", 0.5, 0.8333, 0.1592], ["Ga", 0.5, 0.3333, 0.1592], ["Ga", 0.6667, 0.6667, 0.1592], ["Ga", 0.8333, 1.0, 0.1592], ["Ga", 0.6667, 0.1667, 0.1592], ["Ga", 0.8333, 0.5, 0.1592], ["Ga", 0.0, 0.8333, 0.1592], ["Ga", 1.0, 0.3333, 0.1592], ["N", 0.0, 0.5, 0.1723], ["N", 0.1667, 0.8333, 0.1723], ["N", 0.0, 0.0, 0.1723], ["N", 0.1667, 0.3333, 0.1723], ["N", 0.3333, 0.6667, 0.1723], ["N", 0.3333, 0.1667, 0.1723], ["N", 0.5, 0.5, 0.1723], ["N", 0.6667, 0.8333, 0.1723], ["N", 0.5, 0.0, 0.1723], ["N", 0.6667, 0.3333, 0.1723], ["N", 0.8333, 0.6667, 0.1723], ["N", 0.8333, 0.1667, 0.1723], ["Ga", 0.0, 0.5, 0.2123], ["Ga", 0.1667, 0.8333, 0.2123], ["Ga", 0.0, 0.0, 0.2123], ["Ga", 0.1667, 0.3333, 0.2123], ["Ga", 0.3333, 0.6667, 0.2123], ["Ga", 0.3333, 0.1667, 0.2123], ["Ga", 0.5, 0.5, 0.2123], ["Ga", 0.6667, 0.8333, 0.2123], ["Ga", 0.5, 0.0, 0.2123], ["Ga", 0.6667, 0.3333, 0.2123], ["Ga", 0.8333, 0.6667, 0.2123], ["Ga", 0.8333, 0.1667, 0.2123], ["N", 0.1667, 0.6667, 0.2254], ["N", 0.3333, 1.0, 0.2254], ["N", 0.1667, 0.1667, 0.2254], ["N", 0.3333, 0.5, 0.2254], ["N", 0.5, 0.8333, 0.2254], ["N", 0.5, 0.3333, 0.2254], ["N", 0.6667, 0.6667, 0.2254], ["N", 0.8333, 1.0, 0.2254], ["N", 0.6667, 0.1667, 0.2254], ["N", 0.8333, 0.5, 0.2254], ["N", 0.0, 0.8333, 0.2254], ["N", 1.0, 0.3333, 0.2254], ["H", 0.3333, 1.0, 0.2462], ["H", 0.1667, 0.1667, 0.2462], ["H", 0.3333, 0.5, 0.2462], ["H", 0.5, 0.8333, 0.2462], ["H", 0.6667, 0.6667, 0.2462], ["H", 0.6667, 0.1667, 0.2462], ["H", 0.8333, 0.5, 0.2462], ["H", 0.0, 0.8333, 0.2462], ["H", 1.0, 0.3333, 0.2462], ["O", 0.2284, 0.2103, 0.8575], ["Hf", 0.4176, 0.7789, 0.7352], ["Mg", 0.1833, 0.842, 0.8787], ["O", 0.1528, 0.8047, 0.9188], ["Mg", 0.1883, 0.1682, 0.944], ["Mg", 0.3537, 0.4661, 0.9304], ["Mg", 0.6623, 0.3848, 0.8159], ["O", 0.5701, 0.9385, 0.7101], ["N", 0.0073, 0.296, 0.7935], ["N", 0.4883, 0.9987, 0.612], ["N", 0.3103, 0.0927, 0.961], ["N", 0.2094, 0.6552, 0.8295], ["Mg", 0.8625, 0.1259, 0.6881], ["O", 0.6847, 0.45, 0.6592], ["O", 0.5287, 0.3144, 0.8484], ["O", 0.6715, 0.3134, 0.6112], ["Hf", 0.3375, 0.9948, 0.6356], ["O", 0.9972, 0.0023, 0.7556], ["Mg", 0.5369, 0.5309, 0.6857], ["O", 0.7918, 0.8995, 0.8648], ["Mg", 0.3804, 0.1862, 0.8842], ["Mg", 0.1736, 0.6382, 0.936], ["Mg", 0.257, 0.9883, 0.7361], ["Mg", 0.8027, 0.6547, 0.6618], ["N", 0.29, 0.3718, 0.7436], ["O", 0.9798, 0.9936, 0.6098], ["Mg", 0.6437, 0.2974, 0.6842], ["Mg", 0.2977, 0.1774, 0.679], ["Mg", 0.1832, 0.0282, 0.8422], ["Mg", 0.5015, 0.0972, 0.7785], ["Mg", 0.4799, 0.8259, 0.6278], ["N", 0.1614, 0.3162, 0.6138], ["O", 0.5316, 0.6412, 0.9227], ["O", 0.5347, 0.724, 0.8186], ["O", 0.8167, 0.6974, 0.8094], ["O", 0.3343, 0.4805, 0.8629], ["Mg", 0.2692, 0.7582, 0.7925], ["Mg", 0.5195, 0.3228, 0.6309], ["Mg", 0.8155, 0.9979, 0.6242], ["O", 0.0409, 0.265, 0.7074], ["O", 0.4924, 0.8118, 0.8717], ["N", 0.0518, 0.0387, 0.8139], ["Mg", 0.8955, 0.8585, 0.8339], ["Mg", 0.8183, 0.4896, 0.6249], ["O", 0.8632, 0.6779, 0.9621], ["O", 0.1346, 0.5467, 0.706], ["N", 0.9003, 0.51, 0.7472], ["N", 0.2194, 0.3483, 0.9609], ["O", 0.1139, 0.7862, 0.7768], ["Mg", 0.9303, 0.6323, 0.7909], ["O", 0.7666, 0.04, 0.7558], ["N", 0.3058, 0.8222, 0.6575], ["Mg", 0.8521, 0.6098, 0.7167], ["Mg", 0.9527, 0.391, 0.7151], ["Hf", 0.1542, 0.3091, 0.8866], ["Mg", 0.0018, 0.3379, 0.6166], ["Mg", 0.5253, 0.134, 0.8446], ["Mg", 0.5257, 0.7989, 0.9428], ["O", 0.8731, 0.1719, 0.9614], ["Mg", 0.33, 0.4748, 0.6289], ["Mg", 0.6757, 0.4121, 0.7506], ["Hf", 0.2549, 0.45, 0.7074], ["N", 0.4641, 0.1469, 0.6663], ["Mg", 0.6833, 0.1116, 0.731], ["O", 0.3366, 0.0134, 0.8597], ["Mg", 0.1153, 0.6603, 0.7443], ["N", 0.0033, 0.2835, 0.8548], ["O", 0.7618, 0.005, 0.8115], ["N", 0.8335, 0.6753, 0.6173], ["O", 0.6731, 0.0948, 0.8602], ["Hf", 0.1052, 0.2367, 0.8236], ["Mg", 0.0137, 0.8532, 0.6271], ["O", 0.6319, 0.7424, 0.7607], ["O", 0.6391, 0.5015, 0.7186], ["O", 0.1789, 0.4641, 0.9122], ["Mg", 0.5454, 0.9973, 0.892], ["Mg", 0.6278, 0.8971, 0.7831], ["O", 0.3202, 0.0974, 0.7708], ["Mg", 0.0324, 0.4643, 0.8293], ["O", 0.339, 0.1668, 0.6117], ["O", 0.6493, 0.2295, 0.7545], ["Mg", 0.8352, 0.4938, 0.9514], ["O", 0.8508, 0.944, 0.6999], ["N", 0.9987, 0.1317, 0.907], ["O", 0.9989, 0.5093, 0.6132], ["Mg", 0.1121, 0.1675, 0.7322], ["Mg", 0.7925, 0.1867, 0.8255], ["Mg", 0.0034, 0.8301, 0.9404], ["Mg", 0.8571, 0.3416, 0.7755], ["O", 0.4576, 0.8986, 0.7733], ["O", 0.322, 0.286, 0.9107], ["O", 0.04, 0.873, 0.863], ["Mg", 0.5165, 0.5573, 0.7415], ["O", 0.2596, 0.6274, 0.7625], ["O", 0.8301, 0.1698, 0.6095], ["O", 0.646, 0.694, 0.6627], ["N", 0.4445, 0.6341, 0.7109], ["O", 0.3383, 0.3841, 0.6751], ["O", 0.4571, 0.0908, 0.9112], ["O", 0.1455, 0.0216, 0.6541], ["Hf", 0.375, 0.6564, 0.8458], ["Mg", 0.9526, 0.9395, 0.8882], ["Mg", 0.1077, 0.9633, 0.7818], ["N", 0.3342, 0.6442, 0.6135], ["O", 0.8417, 0.8205, 0.9178], ["Mg", 0.426, 0.955, 0.6882], ["O", 0.011, 0.9974, 0.9602], ["Mg", 0.0457, 0.3452, 0.9456], ["O", 0.6205, 0.1858, 0.8102], ["Mg", 0.0258, 0.9313, 0.6892], ["Mg", 0.4794, 0.2338, 0.9396], ["N", 0.2827, 0.8357, 0.7208], ["O", 0.7768, 0.2461, 0.6996], ["Mg", 0.2072, 0.4374, 0.7755], ["Mg", 0.6549, 0.8514, 0.684], ["O", 0.1901, 0.0741, 0.7105], ["O", 0.6719, 0.9599, 0.9142], ["N", 0.6957, 0.8421, 0.9637], ["Mg", 0.3979, 0.3754, 0.8417], ["Mg", 0.6498, 0.9064, 0.8427], ["Mg", 0.6498, 0.7858, 0.8947], ["N", 0.635, 0.3874, 0.9595], ["Mg", 0.1575, 0.1453, 0.6237], ["Mg", 0.8448, 0.1144, 0.8793], ["Mg", 0.1843, 0.6806, 0.6259], ["Mg", 0.3673, 0.2974, 0.7751], ["Mg", 0.9137, 0.0784, 0.783], ["O", 0.5744, 0.4443, 0.7818], ["O", 0.8643, 0.4473, 0.8104], ["Mg", 0.6632, 0.1403, 0.6299], ["Mg", 0.6993, 0.6767, 0.9449], ["O", 0.2987, 0.3673, 0.8065], ["O", 0.727, 0.0234, 0.6571], ["N", 0.0115, 0.4996, 0.9582], ["Mg", 0.3264, 0.9416, 0.941], ["N", 0.3484, 0.7745, 0.9594], ["O", 0.6528, 0.8356, 0.6098], ["O", 0.4991, 0.4791, 0.6128], ["Hf", 0.8407, 0.0018, 0.9408], ["Mg", 0.6457, 0.6676, 0.6228], ["Mg", 0.6364, 0.6466, 0.7953], ["O", 0.1666, 0.8415, 0.6102], ["Mg", 0.1574, 0.7223, 0.6874], ["Mg", 0.8073, 0.904, 0.739], ["N", 0.9695, 0.726, 0.6859]]}, "structure_after_r2scan": {"lattice_angstrom": [[9.567, 5.524, 0.0], [-9.567, 5.524, 0.0], [0.0, 0.0, 48.929]], "sites_fractional": [["Ga", 0.9991, 0.5049, 0.5732], ["Ga", 0.1652, 0.8343, 0.5721], ["Ga", 0.9928, 0.9963, 0.5718], ["Ga", 0.1685, 0.3296, 0.5755], ["Ga", 0.333, 0.6582, 0.576], ["Ga", 0.3326, 0.1631, 0.5732], ["Ga", 0.4951, 0.4914, 0.574], ["Ga", 0.6578, 0.8308, 0.5718], ["Ga", 0.4939, 0.9952, 0.5744], ["Ga", 0.6638, 0.3253, 0.5731], ["Ga", 0.8318, 0.6689, 0.578], ["Ga", 0.8278, 0.1647, 0.5713], ["N", 0.1668, 0.6664, 0.561], ["N", 0.3307, 0.9987, 0.5596], ["N", 0.1641, 0.162, 0.5605], ["N", 0.332, 0.4932, 0.5602], ["N", 0.4925, 0.8289, 0.5598], ["N", 0.4992, 0.329, 0.5605], ["N", 0.6636, 0.6628, 0.5619], ["N", 0.8277, 0.9977, 0.5595], ["N", 0.6615, 0.1613, 0.5594], ["N", 0.8295, 0.5003, 0.5619], ["N", 0.9946, 0.8293, 0.5606], ["N", 0.9994, 0.3352, 0.5615], ["Ga", 0.1677, 0.6668, 0.5208], ["Ga", 0.3335, 0.0002, 0.5202], ["Ga", 0.1669, 0.1668, 0.5206], ["Ga", 0.3333, 0.4995, 0.5208], ["Ga", 0.4982, 0.8327, 0.5205], ["Ga", 0.4998, 0.333, 0.5205], ["Ga", 0.6667, 0.6656, 0.5213], ["Ga", 0.8324, 0.9995, 0.5198], ["Ga", 0.6652, 0.1656, 0.52], ["Ga", 0.8329, 0.5009, 0.5212], ["Ga", 0.9987, 0.8319, 0.5206], ["Ga", 0.0011, 0.3343, 0.5209], ["N", 0.0, 0.5, 0.5073], ["N", 0.1667, 0.8333, 0.5073], ["N", 0.0, 0.0, 0.5073], ["N", 0.1667, 0.3333, 0.5073], ["N", 0.3333, 0.6667, 0.5073], ["N", 0.3333, 0.1667, 0.5073], ["N", 0.5, 0.5, 0.5073], ["N", 0.6667, 0.8333, 0.5073], ["N", 0.5, 0.0, 0.5073], ["N", 0.6667, 0.3333, 0.5073], ["N", 0.8333, 0.6667, 0.5073], ["N", 0.8333, 0.1667, 0.5073], ["Ga", 0.0, 0.5, 0.4673], ["Ga", 0.1667, 0.8333, 0.4673], ["Ga", 0.0, 0.0, 0.4673], ["Ga", 0.1667, 0.3333, 0.4673], ["Ga", 0.3333, 0.6667, 0.4673], ["Ga", 0.3333, 0.1667, 0.4673], ["Ga", 0.5, 0.5, 0.4673], ["Ga", 0.6667, 0.8333, 0.4673], ["Ga", 0.5, 0.0, 0.4673], ["Ga", 0.6667, 0.3333, 0.4673], ["Ga", 0.8333, 0.6667, 0.4673], ["Ga", 0.8333, 0.1667, 0.4673], ["N", 0.1667, 0.6667, 0.4542], ["N", 0.3333, 1.0, 0.4542], ["N", 0.1667, 0.1667, 0.4542], ["N", 0.3333, 0.5, 0.4542], ["N", 0.5, 0.8333, 0.4542], ["N", 0.5, 0.3333, 0.4542], ["N", 0.6667, 0.6667, 0.4542], ["N", 0.8333, 1.0, 0.4542], ["N", 0.6667, 0.1667, 0.4542], ["N", 0.8333, 0.5, 0.4542], ["N", 0.0, 0.8333, 0.4542], ["N", 1.0, 0.3333, 0.4542], ["Ga", 0.1667, 0.6667, 0.4142], ["Ga", 0.3333, 1.0, 0.4142], ["Ga", 0.1667, 0.1667, 0.4142], ["Ga", 0.3333, 0.5, 0.4142], ["Ga", 0.5, 0.8333, 0.4142], ["Ga", 0.5, 0.3333, 0.4142], ["Ga", 0.6667, 0.6667, 0.4142], ["Ga", 0.8333, 1.0, 0.4142], ["Ga", 0.6667, 0.1667, 0.4142], ["Ga", 0.8333, 0.5, 0.4142], ["Ga", 0.0, 0.8333, 0.4142], ["Ga", 1.0, 0.3333, 0.4142], ["N", 0.0, 0.5, 0.4011], ["N", 0.1667, 0.8333, 0.4011], ["N", 0.0, 0.0, 0.4011], ["N", 0.1667, 0.3333, 0.4011], ["N", 0.3333, 0.6667, 0.4011], ["N", 0.3333, 0.1667, 0.4011], ["N", 0.5, 0.5, 0.4011], ["N", 0.6667, 0.8333, 0.4011], ["N", 0.5, 0.0, 0.4011], ["N", 0.6667, 0.3333, 0.4011], ["N", 0.8333, 0.6667, 0.4011], ["N", 0.8333, 0.1667, 0.4011], ["Ga", 0.0, 0.5, 0.3611], ["Ga", 0.1667, 0.8333, 0.3611], ["Ga", 0.0, 0.0, 0.3611], ["Ga", 0.1667, 0.3333, 0.3611], ["Ga", 0.3333, 0.6667, 0.3611], ["Ga", 0.3333, 0.1667, 0.3611], ["Ga", 0.5, 0.5, 0.3611], ["Ga", 0.6667, 0.8333, 0.3611], ["Ga", 0.5, 0.0, 0.3611], ["Ga", 0.6667, 0.3333, 0.3611], ["Ga", 0.8333, 0.6667, 0.3611], ["Ga", 0.8333, 0.1667, 0.3611], ["N", 0.1667, 0.6667, 0.348], ["N", 0.3333, 1.0, 0.348], ["N", 0.1667, 0.1667, 0.348], ["N", 0.3333, 0.5, 0.348], ["N", 0.5, 0.8333, 0.348], ["N", 0.5, 0.3333, 0.348], ["N", 0.6667, 0.6667, 0.348], ["N", 0.8333, 1.0, 0.348], ["N", 0.6667, 0.1667, 0.348], ["N", 0.8333, 0.5, 0.348], ["N", 0.0, 0.8333, 0.348], ["N", 1.0, 0.3333, 0.348], ["H", 0.3333, 1.0, 0.3272], ["H", 0.1667, 0.1667, 0.3272], ["H", 0.3333, 0.5, 0.3272], ["H", 0.5, 0.8333, 0.3272], ["H", 0.6667, 0.6667, 0.3272], ["H", 0.6667, 0.1667, 0.3272], ["H", 0.8333, 0.5, 0.3272], ["H", 0.0, 0.8333, 0.3272], ["H", 1.0, 0.3333, 0.3272], ["Ga", 0.0044, 0.5009, 0.9967], ["Ga", 0.173, 0.8369, 0.0045], ["Ga", 0.0044, 0.0054, 0.9992], ["Ga", 0.1804, 0.3412, 0.9976], ["Ga", 0.3366, 0.6878, 0.995], ["Ga", 0.3273, 0.157, 0.997], ["Ga", 0.4995, 0.4972, 0.0035], ["Ga", 0.6735, 0.8379, 0.0003], ["Ga", 0.5027, 0.001, 0.0045], ["Ga", 0.656, 0.3414, 0.9959], ["Ga", 0.8391, 0.6682, 0.0], ["Ga", 0.8423, 0.1735, 0.9994], ["N", 0.1676, 0.6678, 0.0129], ["N", 0.3379, 0.0006, 0.0149], ["N", 0.1693, 0.1677, 0.0129], ["N", 0.3414, 0.5176, 0.0117], ["N", 0.5054, 0.8368, 0.0136], ["N", 0.4898, 0.3265, 0.0135], ["N", 0.6707, 0.6659, 0.0129], ["N", 0.8394, 0.0056, 0.0135], ["N", 0.6697, 0.1742, 0.0102], ["N", 0.8338, 0.4988, 0.0119], ["N", 0.0046, 0.8378, 0.0126], ["N", 0.0082, 0.3383, 0.0125], ["Ga", 0.1665, 0.6647, 0.0528], ["Ga", 0.3339, 0.0014, 0.0544], ["Ga", 0.1672, 0.1674, 0.0522], ["Ga", 0.3332, 0.5025, 0.0522], ["Ga", 0.4997, 0.8317, 0.0532], ["Ga", 0.4985, 0.3312, 0.053], ["Ga", 0.6674, 0.6666, 0.0532], ["Ga", 0.8349, 0.0015, 0.0529], ["Ga", 0.6688, 0.1696, 0.0523], ["Ga", 0.8338, 0.4991, 0.0518], ["Ga", 0.9997, 0.8343, 0.0533], ["Ga", 0.002, 0.3346, 0.052], ["N", 0.0, 0.5, 0.0662], ["N", 0.1667, 0.8333, 0.0662], ["N", 0.0, 0.0, 0.0662], ["N", 0.1667, 0.3333, 0.0662], ["N", 0.3333, 0.6667, 0.0662], ["N", 0.3333, 0.1667, 0.0662], ["N", 0.5, 0.5, 0.0662], ["N", 0.6667, 0.8333, 0.0662], ["N", 0.5, 0.0, 0.0662], ["N", 0.6667, 0.3333, 0.0662], ["N", 0.8333, 0.6667, 0.0662], ["N", 0.8333, 0.1667, 0.0662], ["Ga", 0.0, 0.5, 0.1062], ["Ga", 0.1667, 0.8333, 0.1062], ["Ga", 0.0, 0.0, 0.1062], ["Ga", 0.1667, 0.3333, 0.1062], ["Ga", 0.3333, 0.6667, 0.1062], ["Ga", 0.3333, 0.1667, 0.1062], ["Ga", 0.5, 0.5, 0.1062], ["Ga", 0.6667, 0.8333, 0.1062], ["Ga", 0.5, 0.0, 0.1062], ["Ga", 0.6667, 0.3333, 0.1062], ["Ga", 0.8333, 0.6667, 0.1062], ["Ga", 0.8333, 0.1667, 0.1062], ["N", 0.1667, 0.6667, 0.1192], ["N", 0.3333, 1.0, 0.1192], ["N", 0.1667, 0.1667, 0.1192], ["N", 0.3333, 0.5, 0.1192], ["N", 0.5, 0.8333, 0.1192], ["N", 0.5, 0.3333, 0.1192], ["N", 0.6667, 0.6667, 0.1192], ["N", 0.8333, 1.0, 0.1192], ["N", 0.6667, 0.1667, 0.1192], ["N", 0.8333, 0.5, 0.1192], ["N", 0.0, 0.8333, 0.1192], ["N", 1.0, 0.3333, 0.1192], ["Ga", 0.1667, 0.6667, 0.1592], ["Ga", 0.3333, 1.0, 0.1592], ["Ga", 0.1667, 0.1667, 0.1592], ["Ga", 0.3333, 0.5, 0.1592], ["Ga", 0.5, 0.8333, 0.1592], ["Ga", 0.5, 0.3333, 0.1592], ["Ga", 0.6667, 0.6667, 0.1592], ["Ga", 0.8333, 1.0, 0.1592], ["Ga", 0.6667, 0.1667, 0.1592], ["Ga", 0.8333, 0.5, 0.1592], ["Ga", 0.0, 0.8333, 0.1592], ["Ga", 1.0, 0.3333, 0.1592], ["N", 0.0, 0.5, 0.1723], ["N", 0.1667, 0.8333, 0.1723], ["N", 0.0, 0.0, 0.1723], ["N", 0.1667, 0.3333, 0.1723], ["N", 0.3333, 0.6667, 0.1723], ["N", 0.3333, 0.1667, 0.1723], ["N", 0.5, 0.5, 0.1723], ["N", 0.6667, 0.8333, 0.1723], ["N", 0.5, 0.0, 0.1723], ["N", 0.6667, 0.3333, 0.1723], ["N", 0.8333, 0.6667, 0.1723], ["N", 0.8333, 0.1667, 0.1723], ["Ga", 0.0, 0.5, 0.2123], ["Ga", 0.1667, 0.8333, 0.2123], ["Ga", 0.0, 0.0, 0.2123], ["Ga", 0.1667, 0.3333, 0.2123], ["Ga", 0.3333, 0.6667, 0.2123], ["Ga", 0.3333, 0.1667, 0.2123], ["Ga", 0.5, 0.5, 0.2123], ["Ga", 0.6667, 0.8333, 0.2123], ["Ga", 0.5, 0.0, 0.2123], ["Ga", 0.6667, 0.3333, 0.2123], ["Ga", 0.8333, 0.6667, 0.2123], ["Ga", 0.8333, 0.1667, 0.2123], ["N", 0.1667, 0.6667, 0.2254], ["N", 0.3333, 1.0, 0.2254], ["N", 0.1667, 0.1667, 0.2254], ["N", 0.3333, 0.5, 0.2254], ["N", 0.5, 0.8333, 0.2254], ["N", 0.5, 0.3333, 0.2254], ["N", 0.6667, 0.6667, 0.2254], ["N", 0.8333, 1.0, 0.2254], ["N", 0.6667, 0.1667, 0.2254], ["N", 0.8333, 0.5, 0.2254], ["N", 0.0, 0.8333, 0.2254], ["N", 1.0, 0.3333, 0.2254], ["H", 0.3333, 1.0, 0.2462], ["H", 0.1667, 0.1667, 0.2462], ["H", 0.3333, 0.5, 0.2462], ["H", 0.5, 0.8333, 0.2462], ["H", 0.6667, 0.6667, 0.2462], ["H", 0.6667, 0.1667, 0.2462], ["H", 0.8333, 0.5, 0.2462], ["H", 0.0, 0.8333, 0.2462], ["H", 1.0, 0.3333, 0.2462], ["O", 0.2215, 0.2114, 0.8577], ["Hf", 0.3988, 0.7758, 0.7367], ["Mg", 0.1731, 0.8237, 0.8717], ["O", 0.1462, 0.8047, 0.9161], ["Mg", 0.182, 0.1679, 0.9442], ["Mg", 0.3484, 0.4679, 0.9301], ["Mg", 0.6598, 0.4033, 0.8149], ["O", 0.5563, 0.929, 0.7109], ["N", 0.9995, 0.3034, 0.7949], ["N", 0.484, 0.9955, 0.6124], ["N", 0.3051, 0.0918, 0.9609], ["N", 0.1923, 0.6768, 0.8377], ["Mg", 0.8524, 0.1241, 0.6883], ["O", 0.6854, 0.4435, 0.6596], ["O", 0.5265, 0.3255, 0.8464], ["O", 0.6673, 0.3111, 0.6112], ["Hf", 0.3318, 0.9922, 0.6359], ["O", 0.9781, 0.0072, 0.7554], ["Mg", 0.5233, 0.5345, 0.6871], ["O", 0.7844, 0.9095, 0.8651], ["Mg", 0.3639, 0.177, 0.8838], ["Mg", 0.1662, 0.6401, 0.9351], ["Mg", 0.3125, 0.0438, 0.7344], ["Mg", 0.7943, 0.649, 0.6628], ["N", 0.2764, 0.3709, 0.7445], ["O", 0.9753, 0.9912, 0.6099], ["Mg", 0.6296, 0.291, 0.6856], ["Mg", 0.2883, 0.1769, 0.6788], ["Mg", 0.1743, 0.0315, 0.84], ["Mg", 0.4828, 0.0952, 0.7783], ["Mg", 0.4784, 0.8246, 0.6281], ["N", 0.1586, 0.3146, 0.6141], ["O", 0.5251, 0.6443, 0.9223], ["O", 0.5116, 0.7301, 0.8195], ["O", 0.7851, 0.6942, 0.8149], ["O", 0.322, 0.484, 0.8631], ["Mg", 0.2542, 0.7617, 0.7956], ["Mg", 0.5162, 0.3198, 0.6314], ["Mg", 0.8116, 0.9963, 0.6246], ["O", 0.032, 0.2633, 0.707], ["O", 0.4858, 0.816, 0.8737], ["N", 0.0416, 0.0467, 0.8127], ["Mg", 0.8778, 0.8783, 0.8326], ["Mg", 0.814, 0.4863, 0.6255], ["O", 0.859, 0.6799, 0.9618], ["O", 0.125, 0.5457, 0.7071], ["N", 0.8755, 0.4848, 0.7457], ["N", 0.216, 0.3499, 0.9608], ["O", 0.0903, 0.7801, 0.7821], ["Mg", 0.9374, 0.6659, 0.8066], ["O", 0.7452, 0.0477, 0.7567], ["N", 0.2952, 0.8183, 0.6583], ["Mg", 0.8334, 0.5978, 0.7173], ["Mg", 0.9418, 0.3865, 0.716], ["Hf", 0.1447, 0.3059, 0.8874], ["Mg", 0.9989, 0.3361, 0.6177], ["Mg", 0.5222, 0.1466, 0.842], ["Mg", 0.517, 0.8002, 0.9426], ["O", 0.8699, 0.174, 0.9616], ["Mg", 0.3273, 0.4733, 0.6292], ["Mg", 0.6475, 0.387, 0.7488], ["Hf", 0.2436, 0.4489, 0.7076], ["N", 0.4531, 0.1433, 0.6667], ["Mg", 0.6591, 0.1095, 0.7301], ["O", 0.3315, 0.0189, 0.8564], ["Mg", 0.0951, 0.67, 0.7472], ["N", 0.9935, 0.2841, 0.8561], ["O", 0.7539, 0.0028, 0.8121], ["N", 0.8293, 0.6728, 0.618], ["O", 0.6625, 0.0996, 0.8586], ["Hf", 0.0973, 0.2421, 0.8239], ["Mg", 0.0085, 0.8512, 0.6279], ["O", 0.6184, 0.7455, 0.762], ["O", 0.6247, 0.4986, 0.7187], ["O", 0.1704, 0.463, 0.9124], ["Mg", 0.5411, 0.006, 0.8916], ["Mg", 0.613, 0.9001, 0.784], ["O", 0.3031, 0.0988, 0.7739], ["Mg", 0.0243, 0.472, 0.8372], ["O", 0.3341, 0.1635, 0.6118], ["O", 0.5354, 0.1817, 0.7409], ["Mg", 0.8294, 0.4954, 0.9518], ["O", 0.8406, 0.9442, 0.7007], ["N", 0.9944, 0.1275, 0.9073], ["O", 0.9958, 0.5073, 0.6138], ["Mg", 0.1032, 0.168, 0.7322], ["Mg", 0.7876, 0.1902, 0.824], ["Mg", 0.9974, 0.8293, 0.9392], ["Mg", 0.8956, 0.3959, 0.78], ["O", 0.4395, 0.8976, 0.7756], ["O", 0.3192, 0.2867, 0.9108], ["O", 0.0293, 0.8705, 0.8595], ["Mg", 0.5081, 0.5561, 0.7426], ["O", 0.2352, 0.6275, 0.7657], ["O", 0.8277, 0.1688, 0.6098], ["O", 0.638, 0.6907, 0.6633], ["N", 0.4315, 0.6321, 0.7125], ["O", 0.3301, 0.3844, 0.6754], ["O", 0.4488, 0.0944, 0.9103], ["O", 0.1369, 0.0185, 0.6548], ["Hf", 0.3625, 0.6639, 0.8486], ["Mg", 0.9482, 0.9355, 0.8872], ["Mg", 0.0972, 0.9681, 0.7794], ["N", 0.3314, 0.6427, 0.6138], ["O", 0.8337, 0.8189, 0.9169], ["Mg", 0.4166, 0.9502, 0.6885], ["O", 0.0048, 0.9965, 0.9602], ["Mg", 0.0425, 0.3486, 0.9463], ["O", 0.624, 0.205, 0.8063], ["Mg", 0.0202, 0.9295, 0.6917], ["Mg", 0.4703, 0.2384, 0.9389], ["N", 0.2718, 0.8429, 0.7228], ["O", 0.7663, 0.2413, 0.6999], ["Mg", 0.1978, 0.4386, 0.7757], ["Mg", 0.6468, 0.8496, 0.6843], ["O", 0.1895, 0.0808, 0.7115], ["O", 0.674, 0.9726, 0.9133], ["N", 0.6882, 0.8431, 0.963], ["Mg", 0.3892, 0.3801, 0.8425], ["Mg", 0.6367, 0.9111, 0.8433], ["Mg", 0.6487, 0.7923, 0.8953], ["N", 0.6272, 0.3913, 0.9599], ["Mg", 0.1529, 0.1424, 0.6238], ["Mg", 0.835, 0.1119, 0.8798], ["Mg", 0.1813, 0.6794, 0.6265], ["Mg", 0.3552, 0.2995, 0.776], ["Mg", 0.9024, 0.0881, 0.7824], ["O", 0.5644, 0.4463, 0.7805], ["O", 0.8686, 0.4689, 0.8155], ["Mg", 0.6597, 0.1388, 0.6299], ["Mg", 0.6931, 0.6776, 0.9447], ["O", 0.2915, 0.3744, 0.8071], ["O", 0.7185, 0.0203, 0.6572], ["N", 0.0069, 0.5022, 0.9583], ["Mg", 0.3174, 0.9426, 0.9392], ["N", 0.3402, 0.7771, 0.9594], ["O", 0.6505, 0.834, 0.6099], ["O", 0.4963, 0.4765, 0.6131], ["Hf", 0.8378, 0.0058, 0.9407], ["Mg", 0.6419, 0.6654, 0.6232], ["Mg", 0.6163, 0.6473, 0.7962], ["O", 0.1611, 0.8395, 0.6105], ["Mg", 0.147, 0.7231, 0.6893], ["Mg", 0.7883, 0.9102, 0.7394], ["N", 0.9579, 0.7227, 0.6882]]}, "definitions": "The barrier for holes is the channel's valence edge less the insulator's, and that for electrons is the insulator's conduction edge less the channel's. By our own rule, the glass's valence edge passes over one filled level for every 20 anions, which in oxides usually puts it 0.2 to 0.7 eV under the highest, and with nitrogen can put it further. Its conduction edge passes over up to as many empty levels that are spread over fewer than ten atoms.", "run_times": ["r²SCAN and HSE06 on the channel's crystal (4 atoms): 11 s on 16 vCPUs (Intel Xeon).", "melt, quench and vibrations of the glass with PET-MAD, 6 runs (135 atoms): 2,556 to 2,738 s each on 4 vCPUs (AMD EPYC).", "r²SCAN relaxation of the glass in the DFT code, 6 runs (135 atoms): 140 to 1,741 s each on 16 vCPUs (AMD EPYC, Intel Xeon).", "levels of the glass in the DFT code, once with HSE06 and twice with dielectric-dependent PBE0, 6 runs (135 atoms): 454 to 996 s each on 16 vCPUs (AMD EPYC, Intel Xeon).", "melt and quench of the insulator on the channel with PET-MAD, 10 runs (313 atoms): 1,336 to 3,132 s each on 16 vCPUs (AMD EPYC).", "r²SCAN relaxation of the stack in the DFT code, 10 runs (403 atoms): 524 to 1,206 s each on 16 vCPUs (AMD EPYC, Intel Xeon)."]}